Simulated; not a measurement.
{"formula": "Hf3TiO8", "space_group": "P-1", "property": "point defect", "of": {"defect": "interstitial Ti"}, "method": {"name": "HSE06 supercell at one k-point, with the atoms relaxed from where r²SCAN left them after a search in PBEsol, and corrected for its size, with r²SCAN's changes of energy in a larger supercell of 192 atoms", "program": "VASP 6.6.1, with our DFT code for the band gap and the permittivities, our DFT code for the search for higher spins, and pydefect 0.10.1 for the correction", "known_error": "This sort of defect wasn't checked systematically, but donors' levels deeper than 0.1 eV were 0.3 eV from measured ones on average, and anion vacancies' 0.5 eV; those tests had no larger supercell and no relaxation in the hybrid."}, "notes": ["Charges from +4 to +2 were calculated, in a supercell of 96 atoms whose images lie 10.5 Å apart. There, at one mean-value k-point, away from Γ, VASP relaxed 51 defect structures with PBEsol, and then, with r²SCAN, the best at each charge that the defect held. A relaxation stops, often at its first step in the second functional, once it is predicted to gain under 4 meV more in the first or 8 meV in the second, and that gain is counted. One that runs out of steps may have up to 50 meV left. The size correction (after Kumagai and Oba) uses a static permittivity of 18 to 30 by axis.", "Where Ti has a partly filled d or f shell, its levels are less sure, since its starting structures and spins come from semilocal functionals, and a hybrid too can misplace such a shell.", "In such a compound of Ti, HSE06's gap may be too wide as well as too narrow, and the levels' depths err with it.", "The remaining notes are on the crystal's structure and ground state.", "In a wide-gap oxide of Ti, V, Nb, Ta, Mo or W, the gap in r²SCAN is typically 0 to 15% below the measured edge of absorption, by our tests."], "caution": "Some of these results are doubtful; see the notes after them.", "values": {"host_band_gap_eV": 4.67, "stable_charges": null, "transition_levels": [{"charges": "+4/+3", "above_valence_band_eV": 2.05, "below_conduction_band_eV": 2.61}, {"charges": "+3/+2", "above_valence_band_eV": 2.99, "below_conduction_band_eV": 1.67}, {"charges": "+2/+1", "above_valence_band_eV": null, "below_conduction_band_eV": null}, {"charges": "+1/0", "above_valence_band_eV": null, "below_conduction_band_eV": null}], "capture_of_a_carrier": {"charge_before": 4, "captures": "electron", "zero_phonon_line_eV": 2.61, "relaxation_energy_eV": null, "mean_phonon_energy_meV": null, "huang_rhys_factor": null, "classical_barrier_to_nonradiative_capture_eV": null, "emission_peak_if_radiative_eV": null, "emission_width_at_300_K_eV": null}}, "structure": {"cell": {"a": 5.044, "b": 5.26, "c": 10.203, "alpha": 90.66, "beta": 90.83, "gamma": 99.17}, "sites": [["Hf", "2i", 0.2154, 0.2859, 0.4804], ["Hf", "2i", 0.2183, 0.2916, 0.9786], ["Hf", "2i", 0.2201, 0.794, 0.7704], ["Ti", "2i", 0.2484, 0.7938, 0.2731], ["O", "2i", 0.0391, 0.0346, 0.6243], ["O", "2i", 0.0505, 0.0217, 0.1219], ["O", "2i", 0.0613, 0.533, 0.6248], ["O", "2i", 0.0633, 0.5293, 0.1342], ["O", "2i", 0.4273, 0.6471, 0.407], ["O", "2i", 0.426, 0.6567, 0.9168], ["O", "2i", 0.4337, 0.137, 0.3383], ["O", "2i", 0.4449, 0.16, 0.8323]], "relaxed_in": "r²SCAN", "starting_structure": "an ordered model of a disordered alloy, made by putting other elements into a structure from the Materials Project or the Crystallography Open Database and relaxing it with the learned potential PET-OMat"}, "ground_state": {"method": "r²SCAN", "program": "our DFT code", "energy_above_hull_meV_per_atom": 27, "magnetic_order": "none"}, "notes_on_the_results": {"notes": ["VASP then relaxed the perfect cell and three of the defect's structures in HSE06, on the same lattice. The perfect cell's atoms moved by up to 0.02 Å, which gained 0.06 eV, and the defect's structures were given the same moves beforehand. The valence-band top is the perfect cell's highest level, moved by r²SCAN's step from its k-point to the true top. The gap of 4.67 eV is HSE06's by our DFT code on r²SCAN's structure, plus the 0.08 eV by which relaxing widened it at the cell's k-point. These values leave out spin–orbit coupling, which hardly changes the ground state's gap.", "With r²SCAN, VASP also relaxed the states that are stable or nearly so in a larger supercell, of 192 atoms whose images lie 13.4 Å apart, and corrected them likewise. That changed their energies by +0.26 eV at +4, +0.12 eV at +3 and +0.04 eV at +2. HSE06 wasn't run in that cell, and its energies at those charges are given the same changes. A still larger cell might move a level by up to as much again, either way.", "As the Fermi level rises through the gap, the defect's charge seems to go from +4 to +3, then +2, then +1, then 0. (+4/+3) lies 2.05 eV above the valence-band top and 2.61 eV below the conduction-band bottom. (+3/+2) lies 2.99 eV above the valence-band top and 1.67 eV below the conduction-band bottom. (+2/+1) isn't settled: at a charge of +1, its electron might trap itself in so polar a crystal, and no distortion that would trap it was calculated. (+1/0) isn't settled: at a charge of +1, its electron might trap itself in so polar a crystal, and no distortion that would trap it was calculated. It isn't known whether the defect can turn negative.", "Counting from the valence-band top, the study from r²SCAN's energies, in HSE06's gap of 4.59 eV on r²SCAN's structure, has (+4/+3) at 2.03 eV; (+3/+2) at 3.00 eV; (+2/+1) not settled; (+1/0) not settled. Not all of that study's levels are settled. That study's figures are by VASP.", "At a charge of +4, it has 5 O at 1.83 to 2.00 Å. At a charge of +3, with one unpaired electron and 92% of the atoms' spin on two Ti, it has 5 O at 1.91 to 1.98 Å. At a charge of +2, it has 6 O at 1.95 to 2.35 Å and 1 Ti at 2.29 Å.", "Where a closed shell's last filled and first empty orbitals lay close in energy and were at least partly localised, our DFT code relaxed it in r²SCAN both without spin and as a triplet, in the first supercell. For the charge of +2, where they lay 0.67 eV apart, the triplet lies 0.35 eV higher than the closed shell. Our DFT code then ran HSE06 on both spins, each held at its own structure in r²SCAN. In HSE06 the triplet at +2 is 0.32 eV higher than the closed shell. The spins' order may differ in the larger supercell, where they weren't compared. No state with opposed spins and no net moment was sought.", "The defect's own relaxation in HSE06 gained 0.03 eV at +4, 0.03 eV at +3 and 0.02 eV at +2.", "At a charge of +4 the defect can capture an electron from the conduction-band bottom, which frees 2.61 eV. The energy that the atoms then give to phonons is too sensitive to the small forces that were left on the initial structure, so it isn't given, and nor is what follows from it. Any error in HSE06's gap passes into these energies. Transitions within Ti's own d or f shells weren't calculated. In our one test, HSE06 put the emission of C in GaN 0.6 eV too low.", "Each charge's spin was chosen at a k-point that splits degenerate levels, and in PBEsol unless another came close there or a triplet was run as above, so a higher one may be the true one. Only its likeliest places were calculated, so a lower one may have been missed. Only the nearest neighbours are listed, so longer bonds may be left out."]}, "run_times": {"this_property": ["Our DFT code, r²SCAN single point (24 atoms, 40 k-points): 21 s on 4 vCPUs (Intel Xeon 6975P-C).", "Our DFT code, HSE06 single point with band energies (24 atoms, 18 k-points, bands at 7 k-points): 2.8 min on 16 vCPUs (AMD EPYC).", "Our DFT code, r²SCAN single point with band energies (24 atoms, 72 k-points, bands at 4 k-points): 32 s on 4 vCPUs (Intel Xeon 6975P-C).", "Our DFT code, r²SCAN DFPT Γ-point phonons, permittivity and Born charges with their ground state (24 atoms, 40 k-points, further k-points of its own for the field's response): 3.3 min on 16 vCPUs (Intel Xeon).", "pydefect, finite-size charge corrections, 65 runs: 2 to 3 s each on 4 vCPUs, summing to 2.4 min.", "Our DFT code, r²SCAN relaxation of a supercell's atoms, to compare its spins, 2 runs (97 atoms, 1 k-point): 3.4 min (3 steps) and 26 min (spin-polarised, 6 steps) on 4 vCPUs (Intel Xeon).", "Our DFT code, HSE06 single point of a supercell, to compare its spins, 2 runs (97 atoms, 1 k-point): 5.1 min and 13 min (spin-polarised) on 4 vCPUs (Intel Xeon).", "Its runs, timed or not, include those on the perfect crystal, and the semilocal search for the defect's structures."]}}